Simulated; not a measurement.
{"formula": "CuZn", "space_group": "Pm-3m", "property": "optical response and colour of a metal", "method": {"name": "r²SCAN", "program": "dft", "known_error": "In our tests on 21 metals, its reflectance near 633 nm missed the measured one by 4 percentage points in the median, but by 19 to 28 in copper, TiN and AuAl₂, and in an earlier test by 38 in VN."}, "notes": ["The spectrum is that of independent particles, without local fields or spin–orbit coupling. The free electrons' damping isn't calculated, but taken as 0.1 eV. The transitions between bands are smeared by 0.1 eV, and their lifetimes, which would smooth peaks and dips, are left out.", "A reflectance is a flat surface's at normal incidence, and the colour is that of its mirror reflection in daylight. They and ε are means over polarisations. The film is free-standing and has that mean ε, and the sunlight is AM1.5G. The sphere is far smaller than the wavelength, and a value for a range is a mean over photon energy. The dip is the lowest clear local minimum from 390 to 750 nm, and its place is only rough.", "r²SCAN puts the filled d bands of Cu too high, so any transitions from them begin too low, in a true metal by some tenths of an eV.", "The lowest plasmon is taken as the first energy at which ε₁ rises through zero with an ε₂ under 2, or under 5 if that zero is sharp. The strongest peak of energy loss can lie far higher."], "caution": "The crystal's structure or ground state is in some doubt; see the notes after the results.", "values": {"unscreened_plasma_energy_of_free_electrons_eV": 9.87, "lowest_plasmon_eV": 2.49, "interband_onset_eV": 2.47, "width_of_clear_window_above_plasmon_eV": 0.0, "reflectance_percent": {"450 nm": 37, "550 nm": 92, "633 nm": 96, "650 nm": 96}, "permittivity_at_633_nm": {"ε1": -15, "ε2": 1.3}, "dip_in_reflectance": {"wavelength_nm": 490, "reflectance_percent": 15}, "interband_ε2": {"0.5 eV": 0.13, "0.75 eV": 0.05, "1 eV": 0.03, "1.25 eV": 0.02, "1.5 eV": 0.02, "2 eV": 0.02, "3 eV": 13, "5 eV": 5.0}, "plasmonic_quality_−ε1/ε2_at_633_nm": 12, "colour_CIELAB": {"L*": 93, "a*": -1, "b*": 48, "C*": 48}, "sunlight_absorbed_by_an_opaque_piece_percent": 16, "daylight_through_a_10_nm_film_percent": 71, "absorption_of_a_small_sphere_in_water_um2_per_um3": {"400 to 700 nm": 27, "700 to 1350 nm": 0.4}, "mean_interband_ε2_from_800_to_2500_nm": 0.04}, "structure": {"cell": {"a": 2.919}, "sites": [["Cu", "1a", 0, 0, 0], ["Zn", "1b", 0.5, 0.5, 0.5]], "relaxed_in": "r²SCAN", "starting_structure": "a calculated one from the Alexandria database"}, "ground_state": {"method": "r²SCAN", "program": "dft", "energy_above_hull_meV_per_atom": 2, "magnetic_order": "none"}, "notes_on_the_results": {"notes": ["With the transitions between bands, the lowest plasmon lies at 2.49 eV, where the mean ε₁ rises through zero and ε₂, with the free electrons' part, is 1.8.", "Up to 8 eV, the mean ε₂ of the transitions between bands has a local peak of 13 at 3.2 eV. It first reaches 1 at 2.47 eV. It is over 1 at the plasmon, so no clear window, in which it would stay under 1, opens there.", "Between 0.5 and 5 eV, a small sphere of it in water absorbs with its most prominent peak at 2.38 eV, where its cross-section for each volume is 257 μm² per μm³ and ε is −3.8 + 0.89i for the polarisation that absorbs most. The sphere's plasmon needs ε₁ near −3.5 and a small ε₂.", "The remaining notes are on the crystal's structure and ground state.", "The crystal's relaxation began in space group P4/mmm with 2 atoms in the primitive cell, and ended within 0.03 Å of the higher symmetry of space group Pm-3m.", "Learned potentials relaxed some other structures of this formula and put them higher, and DFT didn't calculate them, so one may still be lower."]}, "run_times": {"this_property": ["r²SCAN single point with independent-particle optics (2 atoms, 2,304 k-points, 1,152-point k-mesh for the optics, 25 bands, k·p interpolation between the k-points): 20 s on 4 vCPUs (AMD EPYC)."]}}